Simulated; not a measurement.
{"material": "I4₁/amd TiO₂(101) on P-6m2 WN(0001)", "what": "A dielectric film's permittivity, and the inverse capacitance of its ideal interface, calculated in r²SCAN+rVV10", "check_against_measurements": "The interface capacitance from this method failed its check against measurements, so it is only an ideal, abrupt interface's and shouldn't be taken for a real device's. On six measured capacitors it did worse than guessing, being about 60 m²/F too low for two of amorphous Al₂O₃, for which sapphire stood in, and from 7 too low to 9 too high for the others. The permittivities were far better than guessing, but also missed the bars that were set beforehand: the static one through a few crystals with soft modes, and the electronic one narrowly.", "cell": {"method": "Both lattices are from r²SCAN+rVV10 in VASP, and the electrode is strained to fit the film. This is the pair's smallest fit, whose faces needn't be those that would grow. The learned potential PET-MAD, with D3's dispersion, relaxed 32 placings and chose the endings and how the two lie. r²SCAN+rVV10 in our DFT code then relaxed the stack to 0.01 eV/Å, within any symmetry that it nearly had, and with the electrode's last 3 Å held where that potential left it. The DFT runs have no spin. It wasn't searched for unstable modes, and nothing tests whether the two would react.", "film": {"bulk_lattice_lengths_A": [3.785, 3.785, 9.516], "atoms": 108, "thickness_between_outer_atoms_A": 20.1, "plane_at_the_interface_before_relaxing": "3 O"}, "electrode": {"bulk_lattice_lengths_A": [2.845, 2.845, 2.888], "atoms": 64, "thickness_between_outer_atoms_A": 9.8, "plane_at_the_interface_before_relaxing": "8 W", "strain_in_the_plane": "+3.9% and −0.2%"}, "shortest_distance_across": "1.92 Å, from the electrode's W to the film's O"}, "with_frozen_ions": {"method": "r²SCAN+rVV10, with electrons and then holes drawn in by a charged sheet over the film. The ions are frozen.", "program": "our DFT code", "no_value": "The gate changed the filling of the film's own levels by more than our limit, which is 2% of the added carriers, with both electrons and holes. That says nothing of a real stack's leakage, since this functional's gaps are too narrow and the levels may belong to the film's cut faces."}, "bulk_crystal": {"method": "The dielectric response of the film's bulk crystal in r²SCAN+rVV10, along the film's normal, at 0 K and in a fixed cell", "program": "our DFT code", "known_error": "Against measurements, the electronic value was 5% too high on average (41 crystals). The static one was a median of 5% off (43), but up to 60% too high where a mode is soft, and over three times too high in rutile.", "pressure_at_this_lattice_GPa": -1.0, "static_permittivity": 54.2, "electronic_permittivity": 6.12}, "structure": {"about": "As relaxed above. The first 108 atoms are the film's.", "cell_in_the_plane_A": [[-5.678, -5.121], [5.678, -5.121]], "symbols": "O Ti O O Ti O O Ti O O Ti O O Ti O O Ti O O Ti O O Ti O O Ti O O Ti O O Ti O O Ti O O Ti O O Ti O O Ti O O Ti O O Ti O O Ti O O Ti O O Ti O O Ti O O Ti O O Ti O O Ti O O Ti O O Ti O O Ti O O Ti O O Ti O O Ti O O Ti O O Ti O O Ti O O Ti O O Ti O O Ti O N W N W N W N W N W N W N W N W N W N W N W N W N W N W N W N W N W N W N W N W N W N W N W N W N W N W N W N W N W N W N W N W", "positions_A": "-1.89 -4.25 37.41; -1.89 -2.65 36.54; 0.00 -2.15 36.75; 3.79 -5.81 36.01; 0.00 -0.32 35.99; -1.89 -3.59 35.04; 0.00 -0.72 33.95; -1.89 -4.09 33.11; 0.00 -3.69 33.03; -1.89 -2.20 32.48; 0.00 -1.83 32.39; -1.89 -5.13 31.57; 0.00 -2.21 30.43; 0.00 -0.40 29.66; 0.00 -5.14 29.54; -1.89 -3.66 28.97; 0.00 -3.29 28.86; 0.00 -1.46 28.08; 0.00 -3.64 26.92; 0.00 -1.80 26.19; 3.79 -6.55 26.04; -1.89 -5.08 25.45; 0.00 -4.72 25.34; 0.00 -2.87 24.58; 0.00 -5.04 23.41; 0.01 -3.19 22.71; -1.89 -2.82 22.52; 0.01 -1.36 21.93; 3.79 -6.12 21.82; 0.04 -4.25 21.08; 3.85 -6.41 19.88; 0.01 -4.55 19.24; -1.90 -4.17 19.08; -0.14 -2.88 17.87; -1.97 -2.36 18.19; 3.42 -5.63 17.69; 1.89 -4.25 37.41; 1.89 -2.66 36.54; -1.89 -7.27 36.75; -3.78 -5.81 36.01; -1.89 -5.44 35.99; 1.89 -3.59 35.04; -1.89 -5.84 33.95; 1.89 -4.09 33.11; 3.79 -3.69 33.03; 1.89 -2.20 32.48; -1.89 -6.95 32.39; 1.89 -5.13 31.57; -1.89 -7.33 30.43; -1.89 -5.52 29.66; 3.79 -5.14 29.54; 1.89 -3.66 28.97; -1.89 -8.41 28.86; -1.89 -6.58 28.08; 3.79 -3.64 26.92; -1.89 -6.92 26.19; -3.78 -6.55 26.03; 1.89 -5.08 25.45; 3.79 -4.72 25.34; -1.89 -7.99 24.58; 3.79 -5.04 23.41; -1.90 -8.31 22.71; 1.89 -2.81 22.54; -1.90 -6.48 21.93; -3.78 -6.12 21.78; 3.75 -4.25 21.08; -3.78 -6.42 19.80; 3.78 -4.55 19.24; 1.89 -3.95 19.05; -1.75 -8.00 17.87; 1.89 -2.47 17.77; -3.78 -5.67 17.34; 0.00 -9.38 37.41; 0.00 -7.78 36.54; 1.89 -7.27 36.75; 0.00 -5.81 36.01; 1.89 -5.44 35.99; 0.00 -8.71 35.04; 1.89 -5.84 33.95; 0.00 -9.21 33.11; -3.78 -3.69 33.03; 0.00 -7.32 32.48; 1.89 -6.95 32.39; 0.00 -10.25 31.57; 1.89 -7.33 30.43; 1.89 -5.52 29.66; -3.78 -5.14 29.54; 0.00 -8.78 28.97; 1.89 -8.41 28.85; 1.89 -6.58 28.07; -3.78 -3.64 26.91; 1.89 -6.93 26.18; 0.00 -6.55 26.04; 0.00 -10.20 25.45; -3.78 -4.71 25.32; 1.89 -7.99 24.57; -3.78 -5.04 23.38; 1.89 -8.32 22.70; 0.00 -7.94 22.52; 1.89 -6.49 21.91; 0.00 -6.12 21.82; -3.78 -4.24 21.05; -0.06 -6.41 19.88; -3.78 -4.71 19.24; 0.01 -9.29 19.08; 1.89 -8.10 17.85; 0.08 -7.48 18.19; 0.37 -5.63 17.69; 1.89 -4.48 6.00; 1.89 -2.81 7.10; 1.89 -4.58 8.65; 1.89 -2.88 9.97; 1.89 -4.55 11.43; 1.89 -2.80 12.73; 1.89 -4.99 14.38; 1.89 -3.13 15.32; 0.47 -7.04 6.00; 0.47 -5.37 7.10; 0.47 -7.14 8.65; 0.48 -5.45 10.01; 0.49 -7.14 11.44; 0.51 -5.49 12.85; 0.41 -7.26 14.37; 0.43 -5.64 15.77; 4.73 -4.48 6.00; -0.95 -7.93 7.10; 4.73 -4.58 8.65; -0.94 -8.01 10.00; 4.73 -4.58 11.41; -0.94 -8.00 12.86; 4.71 -4.63 14.27; -1.11 -8.14 15.77; 3.31 -7.04 6.00; 3.31 -5.37 7.10; 3.31 -7.14 8.65; 3.31 -5.45 10.01; 3.30 -7.14 11.44; 3.28 -5.49 12.85; 3.38 -7.26 14.37; 3.36 -5.64 15.77; -3.78 -4.48 6.00; 1.89 -7.93 7.10; -3.78 -4.58 8.65; 1.89 -8.01 10.00; -3.78 -4.57 11.41; 1.89 -7.97 12.87; -3.78 -4.52 14.21; 1.89 -8.11 15.75; 0.47 -1.92 6.00; -5.20 -5.37 7.10; 0.47 -2.02 8.65; -5.21 -5.43 10.00; 0.45 -2.00 11.36; -5.22 -5.43 12.84; 0.47 -1.99 14.12; -5.13 -5.47 15.61; -0.95 -4.48 6.00; -0.95 -2.81 7.10; -0.95 -4.58 8.65; -0.95 -2.89 10.00; -0.94 -4.58 11.41; -0.95 -2.88 12.86; -0.92 -4.63 14.27; -0.78 -3.02 15.77; -2.36 -7.04 6.00; -2.36 -5.37 7.10; -2.36 -7.14 8.65; -2.36 -5.43 10.00; -2.34 -7.12 11.36; -2.34 -5.43 12.84; -2.36 -7.11 14.12; -2.43 -5.47 15.61"}, "run_times": ["structure search with the learned potential PET-MAD and D3 (172 atoms): 190 s on 16 vCPUs (AMD EPYC).", "r²SCAN+rVV10 relaxation of the stack in our DFT code (172 atoms): 640 s on 16 vCPUs (AMD EPYC).", "r²SCAN+rVV10 gating of the stack with frozen ions in our DFT code, 2 runs (172 atoms): 414 to 477 s each on 32 vCPUs (AMD EPYC).", "r²SCAN+rVV10 dielectric response of the bulk crystal in our DFT code (6 atoms): 31 s on 16 vCPUs (AMD EPYC)."]}